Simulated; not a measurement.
{"formula": "C13H17N3O", "space_group": "Cc", "property": "refractive index and optical absorption", "method": {"name": "r²SCAN+rVV10 by independent particles, moved to HSE06's gap, without excitons, local fields, phonons or spin–orbit coupling", "program": "dft", "known_error": "In our tests on three crystals of molecules or rare-gas atoms the refractive index was 6 to 9% too high, partly because their relaxed cells are denser than the measured ones."}, "notes": ["Local fields, which are strong in a molecule or a molecular ion, would lower the index most along its bonds, and can halve the birefringence, though they hardly changed a carbonate's.", "The onsets rest on HSE06's gap, which is too narrow in such crystals, and leave out excitons, which lower a real edge and so take back much of that error, or reverse it. In our two tests, that gap lay 0.3 and 0.4 eV above the measured edge of absorption.", "Coordinates of k are in the reciprocal axes of the conventional cell.", "The remaining notes are on the crystal's structure and ground state.", "In a crystal of molecules, the gap in r²SCAN+rVV10 was typically 35 to 45% narrower than by G₀W₀ in our tests."], "values": {"refractive_index_at_long_wavelengths": 1.64, "electronic_permittivity": 2.69, "refractive_index_at_589_nm": 1.66, "refractive_index_at_589_nm_by_polarisation": {"at 30° from a": 1.61, "along b": 1.62, "at 22° from c": 1.73}, "birefringence_at_long_wavelengths": 0.119, "birefringence_at_589_nm": 0.128, "abbe_number": 58, "onset_of_direct_absorption_at_1_per_μm_eV": 5.99, "onset_above_band_gap_eV": 0.22, "onset_of_direct_absorption_at_10_per_μm_eV": 6.1, "direct_absorption_at_589_nm_per_μm": 0, "efficiency_of_an_ideal_solar_cell_0.5_μm_thick_by_direct_absorption_percent": 0.0}, "structure": {"cell": {"a": 15.325, "b": 9.556, "c": 7.873, "beta": 97.79}, "sites": [["C", "4a", 0, 0.0615, 0], ["C", "4a", 0.0513, 0.1967, 0.0447], ["C", "4a", 0.0612, 0.2968, 0.8915], ["C", "4a", 0.0968, 0.4256, 0.9959], ["C", "4a", 0.1165, 0.2467, 0.7705], ["C", "4a", 0.1435, 0.1598, 0.1358], ["C", "4a", 0.1924, 0.4061, 0.0741], ["C", "4a", 0.1986, 0.2859, 0.2032], ["C", "4a", 0.3646, 0.3319, 0.5803], ["C", "4a", 0.3747, 0.1, 0.7372], ["C", "4a", 0.3869, 0.1625, 0.9067], ["C", "4a", 0.402, 0.4178, 0.445], ["C", "4a", 0.4109, 0.8081, 0.1028], ["H", "4a", -0.0031, 0.3187, 0.8177], ["H", "4a", 0.0091, -0.0056, 0.1136], ["H", "4a", 0.0314, 0.0058, 0.9031], ["H", "4a", 0.085, 0.4773, 0.4238], ["H", "4a", 0.1361, 0.0887, 0.2415], ["H", "4a", 0.1767, 0.1004, 0.0441], ["H", "4a", 0.1751, 0.3222, 0.3207], ["H", "4a", 0.2163, 0.5033, 0.1371], ["H", "4a", 0.2327, 0.3858, 0.972], ["H", "4a", 0.267, 0.2538, 0.2371], ["H", "4a", 0.2942, 0.3123, 0.5469], ["H", "4a", 0.3041, 0.0834, 0.6988], ["H", "4a", 0.3735, 0.3883, 0.7023], ["H", "4a", 0.37, 0.4801, 0.9329], ["H", "4a", 0.3897, 0.366, 0.32], ["H", "4a", 0.3984, 0.1338, 0.4813], ["H", "4a", 0.4073, -0.0017, 0.7428], ["O", "4a", 0.0424, 0.4298, 0.1316], ["N", "4a", 0.006, 0.7102, 0.6545], ["N", "4a", 0.1599, 0.2058, 0.672], ["N", "4a", 0.3958, 0.212, 0.0418]], "relaxed_in": "r²SCAN+rVV10", "starting_structure": "a measured one from the Crystallography Open Database"}, "ground_state": {"method": "r²SCAN+rVV10", "program": "dft", "energy_above_hull_meV_per_atom": 228, "magnetic_order": "none"}, "notes_on_the_results": {"notes": ["Every transition is moved up by 1.25 eV, which makes the least direct gap 5.79 eV, as in HSE06. The band gap in HSE06 is 5.77 eV, and without phonons nothing is absorbed between the two.", "The transition across r²SCAN+rVV10's least direct gap, at the zone-boundary point k = (1, 0, 0), is forbidden or nearly so: its Kane energy 2|p|²/m is under 0.01 eV. The first transition at that point whose mean Kane energy is 1 eV or more lies 2.28 eV higher.", "The polarisations' onsets lie close together: their spread, from where one reaches 1 per μm to where all do, is 0.03 eV.", "Up to 13 eV, the mean ε₂, smoothed by 0.1 eV, has peaks of 0.99 at 6.2 eV and 3.2 at 9.4 eV.", "The remaining notes are on the crystal's structure and ground state.", "Its volume ends 6% smaller than in the measured structure from which it began. The calculation leaves out thermal and zero-point expansion."]}, "run_times": {"this_property": ["HSE06 single point with band energies (68 atoms, 8 k-points, bands at 2 k-points): 27 s on 16 vCPUs (AMD EPYC).", "r²SCAN+rVV10 single point with independent-particle optics (68 atoms, 30 k-points, 15-point k-mesh for the optics, 239 bands, k·p interpolation between the k-points): 36 s on 16 vCPUs (AMD EPYC).", "r²SCAN+rVV10 single point with independent-particle optics (68 atoms, 30 k-points, 1 k-point for the optics, 104 empty bands): 33 s on 16 vCPUs (Intel Xeon).", "Together these used 26 vCPU-minutes."]}}